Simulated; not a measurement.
{"formula": "Ba7Rh(BO3)6", "space_group": "R-3", "property": "refractive index and optical absorption", "method": {"name": "r²SCAN by independent particles, moved to HSE06's gap, without excitons, local fields, phonons or spin–orbit coupling", "program": "dft", "known_error": "We have no test on magnets, and in our tests on 54 other crystals with direct gaps over 1.2 eV, it missed the refractive index measured below the gap by 3% on average."}, "notes": ["The onsets share the error of HSE06's gap. In our one test on a magnet of a 4d or 5d metal HSE06's gap was about 2 eV wider than the measured one, and in 44 magnetic insulators of 3d metals it missed by 0.7 eV on average.", "Coordinates of k are in the reciprocal axes of the conventional cell.", "The remaining notes are on the crystal's structure and ground state.", "r²SCAN can choose the wrong magnetic order, or give one to a crystal that really has none."], "caution": "Some of these results are doubtful; see the notes after them.", "values": {"refractive_index_at_long_wavelengths": 1.88, "electronic_permittivity": 3.52, "refractive_index_at_589_nm": 2.25, "refractive_index_at_589_nm_by_polarisation": {"across c": 2.11, "along c": 2.52}, "birefringence_at_long_wavelengths": 0.103, "birefringence_at_589_nm": 0.843, "abbe_number": null, "onset_of_direct_absorption_at_1_per_μm_eV": 2.01, "onset_above_band_gap_eV": 0.25, "onset_of_direct_absorption_at_10_per_μm_eV": 2.27, "direct_absorption_at_589_nm_per_μm": 2.8, "efficiency_of_an_ideal_solar_cell_0.5_μm_thick_by_direct_absorption_percent": 17.7}, "structure": {"cell": {"a": 13.04, "c": 9.56}, "sites": [["Ba", "3a", 0, 0, 0], ["Ba", "18f", 0.0374, 0.4688, 0.2999], ["Rh", "3b", 0, 0, 0.5], ["B", "18f", 0.0575, 0.1885, 0.2538], ["O", "18f", 0.0086, 0.2535, 0.2058], ["O", "18f", 0.0313, 0.1474, 0.3937], ["O", "18f", 0.035, 0.8653, 0.1772]], "relaxed_in": "r²SCAN", "starting_structure": "a guess, made by putting other elements into another crystal's structure, and relaxing or resizing it with learned potentials"}, "ground_state": {"method": "r²SCAN", "program": "dft", "energy_above_hull_meV_per_atom": 0, "magnetic_order": "ferromagnetic", "kind_of_order_is_decided_in_this_method": false}, "notes_on_the_results": {"notes": ["Every transition is moved up by 1.31 eV, which makes the least direct gap 1.77 eV, as in HSE06. That is also its band gap, to within 0.02 eV.", "The transition across r²SCAN's least direct gap, at the zone-boundary point k = (0.5, 0, 0.5), is forbidden or nearly so: its Kane energy 2|p|²/m is under 0.01 eV. No transition at that point up to 3.0 eV higher has a mean Kane energy of 1 eV.", "Some polarisation reaches 1 per μm at 1.98 eV, and at 2.91 eV all of them do, a spread of 0.93 eV. By axis, it is first reached at 2.09 eV across c and 1.98 eV along c. In between, the strongest absorption falls back to 0.46 per μm, at 2.68 eV.", "Up to 9 eV, the mean ε₂, smoothed, has peaks of 1.3 at 2.3 eV, 0.62 at 3.2 eV, 1.5 at 4.6 eV and 2.1 at 5.5 eV.", "Light of 589 nm lies above the direct gap, so the index there is the real part of a complex one, which we haven't tested and which can change fast with the wavelength. The mean index doesn't rise from 656 nm to 486, where it is 2.00 and 1.81, so it has no Abbe number.", "Sunlight (AM1.5G) offers 20.8 mA/cm² above the band gap of 1.76 eV, of which a film 500 nm thick on a mirror, with no reflection at its front, absorbs 13.3. With only the radiative loss of a perfect absorber with that gap, a film's efficiency would be 17.7%. That is as uncertain as the absorption near the edge.", "The shift exceeds the gap that it corrects, so the strength of the absorption near the edge is uncertain. Where that absorption is strong, the index is uncertain too, even at long wavelengths. In a magnet one shift for all transitions is crude, and those within an ion's own shell, which colour many such crystals, are missing. Its magnetic order, with its orbitals, has less symmetry than the given structure, and so adds to any difference between polarisations. Domains, or warmth, would average that part out.", "The order of its spins splits polarisations that the given structure makes alike, so the spread of the onsets is unsure, and the birefringence may owe something to that order.", "HSE06 can hold up moments and open a false gap in a compound of a 4d or 5d metal that is really a metal, as many ruthenates and molybdates are.", "The remaining notes are on the crystal's structure and ground state.", "The magnetic order is undecided, since the lowest states are too close to rank with confidence. The spins lie 8.1 Å or more apart and hardly couple, so they would be paramagnetic at all but the lowest temperatures.", "A distortion to a lower symmetry strains the crystal by up to 0.7% and shifts atoms by up to 0.05 Å, which is averaged out in the structure that is given.", "Without a U, the gap in r²SCAN of a compound with moments on an open d shell can be several times too narrow.", "The ground state leaves out spin–orbit coupling, which is strong on Rh, and can change or remove the moments, and with them the order and any gap."]}, "run_times": {"this_property": ["HSE06 single point with band energies (32 atoms, 3×3×3 k-mesh, bands at 8 k-points, spin-polarised): 94 s on 32 vCPUs (AMD EPYC).", "r²SCAN single point with independent-particle optics, 2 runs (32 atoms, 96 k-points, spin-polarised): 2.1 min (1 k-point for the optics, 77 empty bands) and 45 min (139 empty bands) on 16 vCPUs (AMD EPYC).", "Together these used 13 vCPU-hours."]}}